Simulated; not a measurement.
{"series": "β-Hydride elimination from Et in SiEtZ3, in the gas", "what_changes": "the ligand Z, which stays", "about": "These values are gathered from the members' own records, and the series may have further members that aren't given here. A pair of members is compared in the methods that have both. The methods disagree on it if two put it in opposite orders, each by more than any stated margin, and it's otherwise too close to tell if one is within that margin. Signs are counted likewise. A percentage is null where the mean size is within the margin. Agreement between methods doesn't show that they're right.", "quantities": [{"quantity": "the reaction's enthalpy at 298 K, in kJ/mol", "methods_and_checks": ["Single points, in Gaussian bases, on PBE0-D3(BJ) structures, with shared vibrational and spin–orbit terms. CCSD(T) is in a triple-zeta basis, with MP2's correction to quadruple zeta. A member may never have been made. The check that follows covers only the members that are marked as within it. On 16 measured enthalpies of reductive elimination (of H2, CH4, SiH4 or a halogen, mostly from groups 13 and 14), ωB97M-V is off by a mean of 11 kJ/mol (3.7%), and passes the marks that were set beforehand."], "members": [{"member": "SiH3Et (Z = H)", "ωB97M-V": 123.8, "PBE0-D3(BJ)": 137.8, "r²SCAN-D4": 128.9, "ωB97M(2)": 123.8, "CCSD(T)": 117.6}, {"member": "SiMe3Et (Z = Me)", "ωB97M-V": 129.5, "PBE0-D3(BJ)": 142.0, "r²SCAN-D4": 133.3, "ωB97M(2)": 128.9, "CCSD(T)": 123.8}, {"member": "SiEt4 (Z = Et)", "ωB97M-V": 131.0, "PBE0-D3(BJ)": 142.9, "r²SCAN-D4": 133.8, "ωB97M(2)": 130.1, "CCSD(T)": 125.2}, {"member": "SiEtF3 (Z = F)", "ωB97M-V": 145.6, "PBE0-D3(BJ)": 158.8, "r²SCAN-D4": 151.5, "ωB97M(2)": 143.8, "CCSD(T)": 136.6}, {"member": "SiEtCl3 (Z = Cl)", "ωB97M-V": 150.1, "PBE0-D3(BJ)": 163.2, "r²SCAN-D4": 154.4, "ωB97M(2)": 150.2, "CCSD(T)": 142.8}, {"member": "SiEt(NMe2)3 (Z = NMe2, dimethylamido)", "ωB97M-V": 130.1, "PBE0-D3(BJ)": 140.6, "r²SCAN-D4": 132.6, "ωB97M(2)": 128.4, "CCSD(T)": 123.3}, {"member": "SiEt(OMe)3 (Z = OMe, methoxo)", "ωB97M-V": 138.1, "PBE0-D3(BJ)": 150.3, "r²SCAN-D4": 142.7, "ωB97M(2)": 136.7, "CCSD(T)": 131.1}], "agreement": {"margin": 4.0, "all methods": {"on_each_member's_sign": {"agree": 7, "disagree": 0}, "on_each_pair's_order": {"agree": 16, "disagree": 0, "too_close_to_tell": 5}}, "PBE0-D3(BJ) against ωB97M-V": {"on_each_member's_sign": {"agree": 7, "disagree": 0}, "on_each_pair's_order": {"agree": 17, "disagree": 0, "too_close_to_tell": 4}, "mean_difference": 12.5, "mean_absolute_difference_as_percent_of_the_mean_size": 9.2, "mean_absolute_difference_in_changes_between_members_as_percent_of_their_mean_size": 11.8}, "r²SCAN-D4 against ωB97M-V": {"on_each_member's_sign": {"agree": 7, "disagree": 0}, "on_each_pair's_order": {"agree": 16, "disagree": 0, "too_close_to_tell": 5}, "mean_difference": 4.14, "mean_absolute_difference_as_percent_of_the_mean_size": 3.1, "mean_absolute_difference_in_changes_between_members_as_percent_of_their_mean_size": 13.1}, "ωB97M(2) against ωB97M-V": {"on_each_member's_sign": {"agree": 7, "disagree": 0}, "on_each_pair's_order": {"agree": 18, "disagree": 0, "too_close_to_tell": 3}, "mean_difference": -0.9, "mean_absolute_difference_as_percent_of_the_mean_size": 0.7, "mean_absolute_difference_in_changes_between_members_as_percent_of_their_mean_size": 8.3}, "CCSD(T) against ωB97M-V": {"on_each_member's_sign": {"agree": 7, "disagree": 0}, "on_each_pair's_order": {"agree": 18, "disagree": 0, "too_close_to_tell": 3}, "mean_difference": -6.83, "mean_absolute_difference_as_percent_of_the_mean_size": 5.0, "mean_absolute_difference_in_changes_between_members_as_percent_of_their_mean_size": 11.5}}}, {"quantity": "the saddle point's enthalpy over the separate reactants at 298 K, in kJ/mol", "methods_and_checks": ["Single points, in Gaussian bases, on PBE0-D3(BJ) structures, with shared vibrational and spin–orbit terms. CCSD(T) is in a triple-zeta basis, with MP2's correction to quadruple zeta. A member may never have been made. The check that follows covers only the members that are marked as within it. A check on 9 measured activation energies (of β-hydride elimination from alkyls of B, Al and Ga, and of the decay of SiH4, Si2H6 and GeH4) missed its marks, as only 5 gave a saddle in PBE0. With ωB97M-V added for such saddles, 9 of the same cases give one, and ωB97M-V is off by a mean of 10 kJ/mol (6.3%), and most on Si2H6, whose saddle lies under its products. Its changes between like molecules are 83% off, and too few are clear for a verdict."], "members": [{"member": "SiH3Et (Z = H)", "ωB97M-V": 329.9, "PBE0-D3(BJ)": 319.9, "r²SCAN-D4": 311.8, "ωB97M(2)": 338.8, "CCSD(T)": 335.4}, {"member": "SiMe3Et (Z = Me)", "ωB97M-V": 377.9, "PBE0-D3(BJ)": 370.1, "r²SCAN-D4": 360.6, "ωB97M(2)": 384.2, "CCSD(T)": 380.8}, {"member": "SiEt4 (Z = Et)", "ωB97M-V": 359.4, "PBE0-D3(BJ)": 352.0, "r²SCAN-D4": 344.4, "ωB97M(2)": 365.2, "CCSD(T)": 365.1}, {"member": "SiEtF3 (Z = F)", "ωB97M-V": 355.7, "PBE0-D3(BJ)": 349.3, "r²SCAN-D4": 339.1, "ωB97M(2)": 364.3, "CCSD(T)": 366.2}, {"member": "SiEtCl3 (Z = Cl)", "ωB97M-V": 351.5, "PBE0-D3(BJ)": 343.3, "r²SCAN-D4": 335.8, "ωB97M(2)": 359.0, "CCSD(T)": 357.0}, {"member": "SiEt(NMe2)3 (Z = NMe2, dimethylamido)", "ωB97M-V": 361.8, "PBE0-D3(BJ)": 351.8, "r²SCAN-D4": 340.7, "ωB97M(2)": 364.2, "CCSD(T)": 361.6}, {"member": "SiEt(OMe)3 (Z = OMe, methoxo)", "ωB97M-V": 345.9, "PBE0-D3(BJ)": 337.0, "r²SCAN-D4": 326.7, "ωB97M(2)": 350.8, "CCSD(T)": 350.4}], "agreement": {"margin": 4.0, "all methods": {"on_each_member's_sign": {"agree": 7, "disagree": 0}, "on_each_pair's_order": {"agree": 17, "disagree": 1, "too_close_to_tell": 3}}, "PBE0-D3(BJ) against ωB97M-V": {"on_each_member's_sign": {"agree": 7, "disagree": 0}, "on_each_pair's_order": {"agree": 18, "disagree": 0, "too_close_to_tell": 3}, "mean_difference": -8.39, "mean_absolute_difference_as_percent_of_the_mean_size": 2.4, "mean_absolute_difference_in_changes_between_members_as_percent_of_their_mean_size": 9.3}, "r²SCAN-D4 against ωB97M-V": {"on_each_member's_sign": {"agree": 7, "disagree": 0}, "on_each_pair's_order": {"agree": 17, "disagree": 0, "too_close_to_tell": 4}, "mean_difference": -17.6, "mean_absolute_difference_as_percent_of_the_mean_size": 5.0, "mean_absolute_difference_in_changes_between_members_as_percent_of_their_mean_size": 14.6}, "ωB97M(2) against ωB97M-V": {"on_each_member's_sign": {"agree": 7, "disagree": 0}, "on_each_pair's_order": {"agree": 18, "disagree": 0, "too_close_to_tell": 3}, "mean_difference": 6.34, "mean_absolute_difference_as_percent_of_the_mean_size": 1.8, "mean_absolute_difference_in_changes_between_members_as_percent_of_their_mean_size": 15.6}, "CCSD(T) against ωB97M-V": {"on_each_member's_sign": {"agree": 7, "disagree": 0}, "on_each_pair's_order": {"agree": 18, "disagree": 1, "too_close_to_tell": 2}, "mean_difference": 4.91, "mean_absolute_difference_as_percent_of_the_mean_size": 1.4, "mean_absolute_difference_in_changes_between_members_as_percent_of_their_mean_size": 21.1}}}]}